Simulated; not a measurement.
{"material": "amorphous Ti₆₇Nb₂₇Ta₆ oxide", "nominal_atomic_percent": {"Nb": 8.53, "O": 68.4, "Ta": 1.9, "Ti": 21.17}, "how_its_cells_were_made": "The learned potential PET-MAD-S 1.6 cooled 6 melts of about 99 atoms (starting temperature 3200 to 3700 K) at 70 to 81 K/ps, with its pressure corrected to DFT's, to 45% of their starting temperature, and then to 300 K in a few ps. VASP, in r²SCAN+rVV10 without spin, then relaxed each glass's atoms and volume at 0 K. Springs kept the hot anions from pairing. So fast a quench leaves more disorder than a real glass has, and the composition may really crystallise or unmix.", "cells": 6, "density": {"method": "The volume that VASP's r²SCAN+rVV10 gave after the learned potential's quench.", "known_error": "It was 4% from the measured density (root mean square) in 45 oxide glasses and dense films.", "g_per_cm3": 4.36}, "thermal_conductivity": {"method": "Calculated by the harmonic theory of Allen and Feldman, in r²SCAN+rVV10 without spin, by our plane-wave PAW DFT code. That relaxed each cell's atoms again at its volume, to 0.003 eV/Å, and found its force constants by perturbation theory, at 500 eV and Γ. They were interpolated to 4×4×4 wavevectors, with the long-ranged forces of the Born charges. A mode's diffusivity sums its couplings to the others by the heat flux, and we gave that sum's delta function a Gaussian's standard deviation of 1.2 meV, which is four spacings of the lower half of the modes. The modes have Bose–Einstein statistics, and the structure is frozen at every temperature. Anharmonicity, the long free paths of sound waves, any electrons' heat and a film's interfaces are left out.", "known_error": "It usually reads low, and it failed its check on films. For about 55 bulk oxide glasses at room temperature, it gave a median 0.8 of the measured value, and 0.65 to 1.1 for eight in ten. About a quarter of those were measured as diffusivities, which we multiplied by our own heat capacities. For 19 oxide and nitride films the median was 0.8 too, but that range was 0.5 to 1.6, and it predicted the changes between one laboratory's films no better than assuming none. In–Zn and In–Ga–Zn oxides read 0.45 to 0.75, and no oxide of Hf or Zr could be checked. Other temperatures are nearly unchecked, and the cold values can be much lower still, as Si₃N₄'s was at 100 K.", "numerical_tests": "In tests on three to fourteen oxide cells each, other k-points, a higher cutoff or HSE06 moved the value at 300 K by under 2%. Twice the atoms moved Al₂O₃'s by 2%, and SiO₂'s by −1 ± 8%. VASP's force constants, with our own sum, agreed within 3% in two cells.", "cautions": ["Some of these results are doubtful; see the notes after them."], "at_300_k_w_per_m_k": 1.0, "its_standard_error_over_the_cells": 0.03, "by_cell_at_300_k_w_per_m_k": {"1": 0.974, "2": 1.01, "3": 0.935, "4": 0.942, "5": 1.07, "6": 1.08}, "thermal_diffusivity_at_300_k_mm2_per_s": 0.41, "by_temperature_w_per_m_k": {"100 K": 0.469, "150 K": 0.671, "200 K": 0.818, "250 K": 0.925, "300 K": 1.0, "400 K": 1.1, "500 K": 1.16, "600 K": 1.19}, "notes_on_the_results": {"cautions": ["In cells 1 and 2, some interpolated modes away from Γ are imaginary, and are left out."]}}, "minimum_thermal_conductivity": {"method": "Cahill and Pohl's formula, for comparison, with the speeds of sound from Voigt's averages of VASP's r²SCAN+rVV10 elastic constants. For those a learned potential proposed how the ions follow a strain.", "known_error": "For about 75 oxides and nitrides, the value at 300 K was a median 1.0 times the measured one, and 0.7 to 1.6 for eight in ten. Such cells' Young's moduli average about a fifth under the measured ones, so the speeds are probably a tenth low.", "longitudinal_and_transverse_speeds_km_per_s": [5.46, 2.89], "at_300_k_w_per_m_k": 1.0, "at_high_temperature_w_per_m_k": 1.2}, "thermodynamics": {"method": "Our harmonic sums over the same r²SCAN+rVV10 modes of our DFT code, at constant volume.", "known_error": "They weren't checked against measurements. They leave out anharmonicity, expansion, the glass transition and the configurational entropy.", "heat_capacity_j_per_g_k": {"100 K": 0.212, "150 K": 0.335, "200 K": 0.433, "250 K": 0.507, "300 K": 0.562, "400 K": 0.634, "500 K": 0.676, "600 K": 0.701}, "vibrational_entropy_at_300_k_j_per_k_and_mole_of_atoms": 18.0, "zero_point_energy_mev_per_atom": 73.7}, "vibrations": {"method": "Our sums over the same harmonic r²SCAN+rVV10 modes and Allen–Feldman diffusivities of our DFT code, with the cells pooled. A participation ratio is 1 where all atoms share a mode's energy equally.", "known_error": "They weren't checked against measurements. In four cells of various glasses, VASP's wavenumbers agreed within about 5 cm⁻¹ (root mean square). So small a cell describes the lowest band poorly, and overstates a localised mode's participation ratio.", "columns": ["per cent of the modes", "their mean diffusivity in mm²/s", "per cent of the conductivity at 300 K", "their mean participation ratio at Γ", "per cent of the infrared intensity at Γ, by the Born charges of every cell"], "by_wavenumber_per_cm": {"0 to 50": [1.3, 1.081, 4.7, 0.22, 0.1], "50 to 100": [5.3, 0.641, 11.2, 0.3, 0.7], "100 to 150": [7.4, 0.523, 12.6, 0.39, 1.8], "150 to 200": [8.6, 0.468, 12.7, 0.45, 3.3], "200 to 250": [8.8, 0.428, 11.5, 0.47, 5.5], "250 to 300": [8.7, 0.398, 10.1, 0.46, 7.4], "300 to 350": [7.8, 0.373, 8.0, 0.45, 9.3], "350 to 400": [7.2, 0.344, 6.4, 0.43, 8.8], "400 to 450": [7.0, 0.315, 5.3, 0.39, 9.8], "450 to 500": [6.7, 0.291, 4.3, 0.38, 9.6], "500 to 550": [6.0, 0.283, 3.4, 0.36, 12.1], "550 to 600": [5.4, 0.279, 2.8, 0.33, 7.5], "600 to 650": [5.1, 0.261, 2.2, 0.32, 9.6], "650 to 700": [3.5, 0.201, 1.1, 0.25, 5.0], "700 to 750": [1.8, 0.288, 0.7, 0.25, 2.7], "750 to 800": [2.3, 0.362, 1.0, 0.29, 1.6], "800 to 850": [2.5, 0.359, 0.9, 0.25, 1.7], "850 to 900": [2.3, 0.331, 0.7, 0.2, 1.6], "900 to 950": [1.6, 0.308, 0.4, 0.15, 1.5], "950 to 1000": [0.7, 0.186, 0.1, 0.07, 0.3]}}, "dielectric_response": {"method": "Perturbation theory in r²SCAN+rVV10 by our DFT code, on a shifted 2×2×2 mesh, with the ions' part from the harmonic modes at Γ. One soft mode can dominate that part in a cell, so these are medians over every cell.", "known_error": "These weren't themselves checked against measurements. In 356 oxide cells both constants were a median 2% above those of a method in VASP, whose static constant erred by about 25% against measured oxides. That one was 1.6 to 1.8 times too high for five of nine films with much La or Zr, and only 0.4 to 0.6 of the four highest measured constants, those of Nb₂O₅, SrTa₂O₆, LaLuO₃ and a bismuth borate.", "electronic_dielectric_constant": 5.18, "static_dielectric_constant": 29.9, "mean_born_charges_e": {"Nb": 6.33, "O": -2.62, "Ta": 6.74, "Ti": 5.33}}, "run_times": ["r²SCAN+rVV10 relaxation, perturbation theory with a field and Allen–Feldman sums in our DFT code, 6 runs (98 to 102 atoms): 490 to 602 s each on 16 vCPUs (AMD EPYC)."]}